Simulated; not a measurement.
{"formula": "CaMgS2", "space_group": "R-3m", "property": "elastic stiffness", "method": {"name": "r²SCAN, from the stresses under strains of about 1% with the atoms relaxed, at 0 K", "program": "dft", "known_error": "In our tests of r²SCAN on semiconductors and insulators without moments, the bulk modulus was typically 6% from the measured one (167 crystals), and the shear modulus 4%, mostly too high (57)."}, "notes": ["The constants are the independent ones, in Voigt's notation, with x along a and y in the plane of a and b.", "The first three moduli are a polycrystal's, as Hill's means of Reuss's and Voigt's bounds, and they give the sound speeds and the Debye temperature. The hydrostatic bulk modulus is a single crystal's, in the limit of zero pressure. The minimum conductivity is Cahill's estimate of what vibrations alone would carry in the same solid fully disordered, at high temperature, and isn't the crystal's.", "An elastically stable crystal can still have unstable vibrations.", "The remaining notes are on the crystal's structure and ground state.", "The gap in r²SCAN is typically 20 to 30% too narrow, by our tests."], "structure": {"cell": {"a": 3.855, "c": 18.884}, "sites": [["Ca", "3a", 0, 0, 0], ["Mg", "3b", 0, 0, 0.5], ["S", "6c", 0, 0, 0.2431]], "relaxed_in": "r²SCAN", "starting_structure": "a calculated one from the Materials Project"}, "values": {"bulk_modulus_GPa": 69.6, "shear_modulus_GPa": 45.4, "young_modulus_GPa": 112, "poisson_ratio": 0.23, "elastically_stable": true, "elastic_constants_GPa": {"C11": 127, "C12": 40.9, "C13": 39.6, "C33": 131, "C44": 47.5, "C14": 0.3}, "density_g_per_cm3": 2.63, "hydrostatic_bulk_modulus_GPa": 69.6, "bulk_modulus_bounds_GPa": [69.6, 69.6], "shear_modulus_bounds_GPa": [45.3, 45.4], "universal_anisotropy_index": 0.01, "bulk_over_shear_modulus": 1.53, "young_moduli_along_x_y_z_GPa": [108, 108, 113], "linear_compressibilities_along_x_y_z_per_TPa": [4.84, 4.84, 4.69], "longitudinal_sound_speed_km_per_s": 7.03, "transverse_sound_speed_km_per_s": 4.15, "mean_sound_speed_km_per_s": 4.6, "debye_temperature_K": 502, "minimum_lattice_thermal_conductivity_W_per_m_K": 1.1}, "ground_state": {"method": "r²SCAN", "program": "dft", "energy_above_hull_meV_per_atom": 28, "magnetic_order": "none"}, "run_times": {"this_property": ["r²SCAN relaxation in a fixed cell for the elastic constants, 4 runs (4 atoms, 256 k-points, 3 steps): 6 to 7 s each on 4 vCPUs (AMD EPYC), summing to 27 s."]}}